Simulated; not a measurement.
{"material": "Mg₅Ga₂ on Ge(110)", "family": "metallic compounds on silicon and germanium", "design": {"semiconductor": "Ge", "face": "(110)", "contact": "Mg5Ga2"}, "name": "Mg₅Ga₂ on Ge(110)", "semiconductor": "Ge", "semiconductor_face": "(110)", "contact": "Mg5Ga2", "contact_structure": "relaxed from COD 1522852", "contact_space_group": "Ibam", "spin": "none, so any magnetic order is left out", "terminating_element": null, "segregated_element": null, "method": "Periodic cells of alternating semiconductor and contact, each with two interfaces and its own orientation of the contact, which takes the strain. The learned potential PET-MAD chose each cell's endings and arrangement. Our DFT code then relaxed all but the semiconductor's middle in r²SCAN (PAW, 480 eV). That build's own runs of the bulk crystals set its energies and levels against tables of the crystals' lattices, energies of formation and HSE06 band edges. Those tables and the comparison with measurements were made beforehand, with older builds of our DFT code. The potential searched cell 2 twice, on slabs with 6 and with 12 Å of the contact, and the first structure was kept unless the second was over 0.02 J/m² lower by that potential. A barrier joins r²SCAN's Fermi level to the bulk's HSE06 band edges through the electrostatic potential in that middle, with spin–orbit coupling in the valence edge. It and the interface energy are means of the cell's two interfaces. The interface energy is against the bulk semiconductor and the strained contact, whose strain energy is the learned potential's, at the chemical potentials given, which are in the middle of any range that is left free, and against the pure element for any added atoms. That with no reservoir has each cell at the potentials that favour it least, of those that the two crystals allow. A relaxation has settled once its forces are under 0.12 eV/Å and the next step promises under 0.03 eV, or once they are under 0.35 eV/Å and two steps have gained under 0.03 eV.", "check_against_measurements": {"summary": "This method failed its comparison with measurements on such contacts. Against published barriers of 12 compound contacts on Si and Ge, half of them sputtered nitrides and most with one reading, it was 0.30 eV off (root mean square). The difference between two contacts was 0.36 eV off, which is worse than the 0.26 eV of predicting none, and had the right sign in only 7 of 18 pairs that differ by 0.2 eV or more. Three of the nitrides, including the worst miss, had an amorphous layer at the interface, which the calculation lacks, but it fails without them too. SiGe and interface energies are unchecked. So these values are this method's, and aren't known to be a real contact's.", "properties": {}}, "known_limit": "In the comparison with measurements, six of the seven contacts on Ge whose electron barriers were calculated under 0.35 eV measure 0.49 to 0.60 eV. So a low calculated electron barrier on Ge, or a high one for holes, is probably not a real contact's.", "notes": ["every interface is clean and at 0 K; the search lets the outer 3 to 4 Å of each crystal mix, which for a reactive metal can take up most or all of the contact, as that may be only 11 Å thick", "the search is short and can miss the lowest arrangement, and the barriers have no image lowering or band bending", "the k-mesh is shifted to leave out the zone's centre, so states at a band's very edge aren't sampled; a negative barrier means that the Fermi level lies in the band, and its size is rough", "VASP supplied the band edges' small steps from the k-mesh to the true extrema, and the spin–orbit shift"], "caution": "Some of these results are doubtful; see the notes after them.", "electron_barrier_eV": 0.62, "hole_barrier_eV": 0.04, "hse06_band_gap_eV": 0.65, "interface_energy_J_per_m2": 0.49, "interface_energy_with_no_reservoir_J_per_m2": 0.52, "values_are": "means over the cells", "cells_without_a_result": 0, "barrier_standard_error_eV": 0.1, "barrier_standard_error_is": "from the 0.14 eV by which such a contact's cells usually scatter", "chemical_potentials_against_the_elements_eV": {"Ge": 0.0, "Mg": -0.1, "Ga": -0.25}, "cells": [{"contact_face": "(110)", "contact_strains_percent": [2.2, -2.3], "area_angstrom2": 91.1, "formula": "Ga14Ge103Mg37", "electron_barrier_eV": 0.65, "hole_barrier_eV": 0.0, "interface_energy_J_per_m2": 0.48, "k_mesh": [4, 2, 1], "largest_force_eV_per_angstrom": 0.032, "relaxation_settled": true, "thickest_mixed_layer_angstrom": 0.0, "contact_atoms": 51, "contact_atoms_over_3.6_angstrom_from_the_semiconductors": 30, "structure_from_the_learned_potential": {"lattice_angstrom": [[-8.027, 0.0, 0.0], [-4.013, -11.351, 0.0], [-2.921, 2.29, 37.458]], "species": ["Mg", "Mg", "Ga", "Ga", "Mg", "Mg", "Mg", "Ga", "Mg", "Ga", "Mg", "Mg", "Mg", "Mg", "Ge", "Ge", "Ge", "Ge", "Ge", "Ge", "Ge", "Ge", "Ge", "Ge", "Ge", "Ge", "Ge", "Ge", "Ge", "Ge", "Ge", "Ge", "Ge", "Ge", "Ge", "Ge", "Ge", "Ge", "Ge", "Ge", "Ge", "Ge", "Ge", "Ge", "Ge", "Ge", "Ge", "Ge", "Ge", "Ge", "Ge", "Ge", "Ge", "Ge", "Ge", "Ge", "Ge", "Ge", "Ge", "Ge", "Ge", "Ge", "Ge", "Ge", "Ge", "Ge", "Ge", "Ge", "Ge", "Ge", "Ge", "Ge", "Ge", "Ge", "Ge", "Ge", "Ge", "Ge", "Ge", "Ge", "Ge", "Ge", "Ge", "Ge", "Ge", "Ge", "Ge", "Ge", "Ge", "Ge", "Ge", "Ge", "Ge", "Ge", "Ge", "Ge", "Ge", "Ge", "Ge", "Ge", "Ge", "Ge", "Ge", "Ge", "Ge", "Ge", "Ge", "Ge", "Ge", "Ge", "Ge", "Ge", "Ge", "Ge", "Ge", "Ge", "Mg", "Ge", "Mg", "Mg", "Mg", "Ga", "Mg", "Mg", "Mg", "Mg", "Mg", "Ga", "Mg", "Ga", "Ga", "Mg", "Mg", "Mg", "Ga", "Ga", "Mg", "Mg", "Mg", "Mg", "Mg", "Mg", "Ga", "Ga", "Mg", "Mg", "Mg", "Mg", "Ga", "Ga", "Mg", "Mg", "Mg", "Mg"], "cartesian_positions_angstrom": [[-4.915, -9.889, -16.492], [-3.221, -4.293, -16.572], [-10.476, -10.997, -15.883], [-8.838, -5.388, -15.904], [-10.026, -8.025, -15.236], [-7.685, -2.151, -15.231], [-5.081, -6.736, -14.573], [-6.53, -9.364, -14.431], [-2.369, -0.907, -14.299], [-5.178, -3.774, -14.536], [-8.881, -10.642, -13.676], [-3.956, -10.263, -13.608], [-2.643, -5.032, -13.686], [-7.53, -4.904, -13.628], [-8.09, -1.367, -12.301], [-6.024, -2.845, -12.235], [-10.0, -8.604, -12.168], [-6.054, -8.425, -12.129], [-2.003, -2.966, -12.13], [-3.905, -7.031, -12.134], [-4.014, -1.389, -12.127], [-8.079, -6.968, -12.077], [-8.018, -0.035, -10.139], [-6.012, -9.93, -10.114], [-6.036, -4.252, -10.121], [-10.016, -9.937, -10.065], [-4.001, -0.026, -10.058], [-3.997, -5.661, -10.058], [-2.0, -4.212, -9.989], [-8.053, -5.686, -9.987], [-6.012, -8.537, -8.057], [-6.015, -2.85, -8.067], [-8.016, -1.4, -8.06], [-10.041, -8.523, -8.037], [-4.019, -7.086, -8.041], [-4.013, -1.411, -8.026], [-2.002, -2.809, -7.997], [-8.022, -7.113, -8.004], [-10.033, -9.932, -6.02], [-6.02, -9.932, -6.02], [-6.02, -4.257, -6.02], [-2.007, -4.257, -6.02], [-8.027, -5.676, -6.02], [-4.013, -5.676, -6.02], [-8.027, -11.351, -6.02], [-4.013, -11.351, -6.02], [-8.027, -7.095, -4.013], [-4.013, -7.095, -4.013], [-4.013, -1.419, -4.013], [-8.027, -1.419, -4.013], [-6.02, -2.838, -4.013], [-2.007, -2.838, -4.013], [-6.02, -8.514, -4.013], [-10.033, -8.514, -4.013], [-6.02, -4.257, -2.007], [-2.007, -4.257, -2.007], [-6.02, -9.932, -2.007], [-10.033, -9.932, -2.007], [-8.027, -11.351, -2.007], [-4.013, -11.351, -2.007], [-4.013, -5.676, -2.007], [-8.027, -5.676, -2.007], [-4.013, -1.419, 0.0], [-8.027, -1.419, 0.0], [-4.013, -7.095, 0.0], [-8.027, -7.095, 0.0], [-6.02, -8.514, 0.0], [-10.033, -8.514, 0.0], [-2.007, -2.838, 0.0], [-6.02, -2.838, 0.0], [-6.02, -9.932, 2.007], [-10.033, -9.932, 2.007], [-2.007, -4.257, 2.007], [-6.02, -4.257, 2.007], [-4.013, -5.676, 2.007], [-8.027, -5.676, 2.007], [-4.013, -11.351, 2.007], [-8.027, -11.351, 2.007], [-4.013, -7.095, 4.013], [-8.027, -7.095, 4.013], [-8.027, -1.419, 4.013], [-4.013, -1.419, 4.013], [-2.007, -2.838, 4.013], [-6.02, -2.838, 4.013], [-10.033, -8.514, 4.013], [-6.02, -8.514, 4.013], [-2.007, -4.257, 6.02], [-6.02, -4.257, 6.02], [-10.033, -9.932, 6.02], [-6.02, -9.932, 6.02], [-4.013, -11.351, 6.02], [-8.027, -11.351, 6.02], [-8.027, -5.676, 6.02], [-4.013, -5.676, 6.02], [-6.02, -2.767, 7.966], [-8.045, -7.126, 8.016], [-4.006, -7.113, 8.028], [-1.999, -2.837, 8.015], [-3.987, -1.394, 8.034], [-6.022, -8.52, 8.036], [-8.045, -1.382, 8.057], [-10.042, -8.586, 8.124], [-6.051, -4.124, 9.986], [-4.025, -5.664, 10.03], [-8.018, -5.703, 10.026], [-2.007, -4.25, 10.026], [-6.003, -9.948, 10.04], [-8.056, -11.332, 10.042], [-8.008, -0.011, 10.11], [-10.045, -9.898, 10.259], [-3.835, -7.117, 12.101], [-7.987, -7.144, 12.109], [-2.018, -2.901, 12.096], [-4.01, -1.371, 12.098], [-5.936, -8.582, 12.134], [-6.125, -2.709, 12.188], [-5.988, -5.436, 12.326], [-8.174, -1.275, 12.266], [-9.909, -8.863, 12.726], [-9.636, -5.336, 13.223], [-6.293, -11.019, 13.47], [-4.176, -5.77, 14.268], [-5.065, -0.625, 14.553], [-4.859, -8.54, 14.742], [-7.277, -6.58, 14.804], [-2.949, -3.174, 14.708], [-6.079, -3.651, 14.767], [-8.126, -9.271, 15.169], [-8.173, -1.114, 15.339], [-10.618, -9.924, 15.528], [-8.551, -4.306, 15.696], [-10.236, -6.945, 15.825], [-6.813, -11.32, 16.555], [-5.016, -5.804, 16.756], [-6.61, -8.238, 17.074], [-4.591, -2.415, 16.858], [-4.106, -9.269, 17.712], [-2.132, -3.556, 17.692], [-6.15, -0.288, 17.866], [-8.136, -5.974, 17.995], [-9.13, -8.848, 18.044], [-7.147, -3.115, 17.858], [-0.872, -0.825, 18.342], [-2.868, -6.521, 18.483], [-5.438, -7.043, 19.408], [-3.599, -1.335, 19.298], [-4.587, -4.202, 19.248], [-6.521, -9.933, 19.379], [-7.128, -4.746, 20.29], [-9.084, -10.537, 20.414], [-2.8, -8.184, 20.768], [-1.119, -2.494, 20.596], [-2.032, -5.303, 20.82], [-3.886, -10.944, 20.756]]}, "structure_relaxed_in_r2scan": {"lattice_angstrom": [[-8.027, 0.0, 0.0], [-4.013, -11.351, 0.0], [-2.887, 2.355, 37.385]], "species": ["Mg", "Mg", "Ga", "Ga", "Mg", "Mg", "Mg", "Ga", "Mg", "Ga", "Mg", "Mg", "Mg", "Mg", "Ge", "Ge", "Ge", "Ge", "Ge", "Ge", "Ge", "Ge", "Ge", "Ge", "Ge", "Ge", "Ge", "Ge", "Ge", "Ge", "Ge", "Ge", "Ge", "Ge", "Ge", "Ge", "Ge", "Ge", "Ge", "Ge", "Ge", "Ge", "Ge", "Ge", "Ge", "Ge", "Ge", "Ge", "Ge", "Ge", "Ge", "Ge", "Ge", "Ge", "Ge", "Ge", "Ge", "Ge", "Ge", "Ge", "Ge", "Ge", "Ge", "Ge", "Ge", "Ge", "Ge", "Ge", "Ge", "Ge", "Ge", "Ge", "Ge", "Ge", "Ge", "Ge", "Ge", "Ge", "Ge", "Ge", "Ge", "Ge", "Ge", "Ge", "Ge", "Ge", "Ge", "Ge", "Ge", "Ge", "Ge", "Ge", "Ge", "Ge", "Ge", "Ge", "Ge", "Ge", "Ge", "Ge", "Ge", "Ge", "Ge", "Ge", "Ge", "Ge", "Ge", "Ge", "Ge", "Ge", "Ge", "Ge", "Ge", "Ge", "Ge", "Ge", "Mg", "Ge", "Mg", "Mg", "Mg", "Ga", "Mg", "Mg", "Mg", "Mg", "Mg", "Ga", "Mg", "Ga", "Ga", "Mg", "Mg", "Mg", "Ga", "Ga", "Mg", "Mg", "Mg", "Mg", "Mg", "Mg", "Ga", "Ga", "Mg", "Mg", "Mg", "Mg", "Ga", "Ga", "Mg", "Mg", "Mg", "Mg"], "cartesian_positions_angstrom": [[-4.909, -9.939, -16.456], [-3.24, -4.322, -16.57], [-10.447, -11.038, -15.866], [-8.886, -5.456, -15.893], [-10.065, -8.049, -15.224], [-7.681, -2.16, -15.196], [-5.082, -6.784, -14.535], [-6.501, -9.387, -14.391], [-2.375, -0.875, -14.286], [-5.182, -3.813, -14.478], [-8.867, -10.631, -13.652], [-3.941, -10.305, -13.58], [-2.671, -5.02, -13.656], [-7.552, -4.945, -13.626], [-8.06, -1.364, -12.242], [-5.997, -2.848, -12.209], [-10.02, -8.604, -12.137], [-6.078, -8.393, -12.104], [-1.97, -2.948, -12.126], [-3.918, -7.028, -12.096], [-3.992, -1.392, -12.109], [-8.112, -6.972, -12.051], [-8.012, -0.026, -10.102], [-5.997, -9.921, -10.108], [-6.045, -4.262, -10.112], [-10.01, -9.947, -10.048], [-3.984, -0.015, -10.056], [-3.997, -5.644, -10.045], [-2.005, -4.198, -9.984], [-8.072, -5.679, -9.978], [-6.008, -8.525, -8.059], [-6.019, -2.844, -8.067], [-8.019, -1.409, -8.045], [-10.036, -8.516, -8.036], [-4.013, -7.085, -8.04], [-4.018, -1.406, -8.025], [-2.011, -2.804, -7.994], [-8.02, -7.108, -8.001], [-10.033, -9.932, -6.02], [-6.02, -9.932, -6.02], [-6.02, -4.257, -6.02], [-2.007, -4.257, -6.02], [-8.027, -5.676, -6.02], [-4.013, -5.676, -6.02], [-8.027, -11.351, -6.02], [-4.013, -11.351, -6.02], [-8.027, -7.095, -4.013], [-4.013, -7.095, -4.013], [-4.013, -1.419, -4.013], [-8.027, -1.419, -4.013], [-6.02, -2.838, -4.013], [-2.007, -2.838, -4.013], [-6.02, -8.514, -4.013], [-10.033, -8.514, -4.013], [-6.02, -4.257, -2.007], [-2.007, -4.257, -2.007], [-6.02, -9.932, -2.007], [-10.033, -9.932, -2.007], [-8.027, -11.351, -2.007], [-4.013, -11.351, -2.007], [-4.013, -5.676, -2.007], [-8.027, -5.676, -2.007], [-4.013, -1.419, 0.0], [-8.027, -1.419, 0.0], [-4.013, -7.095, 0.0], [-8.027, -7.095, 0.0], [-6.02, -8.514, 0.0], [-10.033, -8.514, 0.0], [-2.007, -2.838, 0.0], [-6.02, -2.838, 0.0], [-6.02, -9.932, 2.007], [-10.033, -9.932, 2.007], [-2.007, -4.257, 2.007], [-6.02, -4.257, 2.007], [-4.013, -5.676, 2.007], [-8.027, -5.676, 2.007], [-4.013, -11.351, 2.007], [-8.027, -11.351, 2.007], [-4.013, -7.095, 4.013], [-8.027, -7.095, 4.013], [-8.027, -1.419, 4.013], [-4.013, -1.419, 4.013], [-2.007, -2.838, 4.013], [-6.02, -2.838, 4.013], [-10.033, -8.514, 4.013], [-6.02, -8.514, 4.013], [-2.007, -4.257, 6.02], [-6.02, -4.257, 6.02], [-10.033, -9.932, 6.02], [-6.02, -9.932, 6.02], [-4.013, -11.351, 6.02], [-8.027, -11.351, 6.02], [-8.027, -5.676, 6.02], [-4.013, -5.676, 6.02], [-6.022, -2.764, 7.958], [-8.055, -7.122, 8.021], [-4.016, -7.115, 8.035], [-1.995, -2.842, 8.008], [-3.981, -1.407, 8.035], [-6.034, -8.514, 8.03], [-8.049, -1.39, 8.06], [-10.051, -8.582, 8.124], [-6.066, -4.122, 9.978], [-4.032, -5.668, 10.041], [-8.032, -5.704, 10.032], [-2.02, -4.258, 10.019], [-6.02, -9.951, 10.027], [-8.069, -11.334, 10.026], [-8.024, -0.012, 10.102], [-10.055, -9.905, 10.252], [-3.837, -7.162, 12.097], [-8.01, -7.166, 12.116], [-2.054, -2.894, 12.068], [-4.047, -1.382, 12.086], [-5.943, -8.572, 12.106], [-6.155, -2.722, 12.158], [-6.002, -5.457, 12.304], [-8.202, -1.273, 12.266], [-9.918, -8.892, 12.728], [-9.623, -5.332, 13.203], [-6.321, -11.013, 13.43], [-4.2, -5.774, 14.24], [-5.055, -0.614, 14.564], [-4.853, -8.537, 14.708], [-7.282, -6.559, 14.785], [-2.924, -3.178, 14.721], [-6.084, -3.651, 14.755], [-8.131, -9.252, 15.209], [-8.156, -1.128, 15.307], [-10.615, -9.905, 15.511], [-8.557, -4.266, 15.704], [-10.249, -6.937, 15.798], [-6.796, -11.358, 16.549], [-5.01, -5.788, 16.722], [-6.605, -8.216, 17.061], [-4.582, -2.406, 16.847], [-4.106, -9.26, 17.694], [-2.11, -3.521, 17.697], [-6.13, -0.275, 17.83], [-8.116, -5.942, 17.965], [-9.14, -8.815, 18.044], [-7.134, -3.098, 17.828], [-0.841, -0.82, 18.345], [-2.849, -6.463, 18.46], [-5.418, -7.025, 19.372], [-3.584, -1.321, 19.288], [-4.58, -4.176, 19.189], [-6.506, -9.919, 19.356], [-7.077, -4.737, 20.286], [-9.063, -10.526, 20.411], [-2.773, -8.156, 20.727], [-1.105, -2.467, 20.603], [-2.009, -5.274, 20.792], [-3.852, -10.912, 20.733]]}}, {"contact_face": "(110)", "contact_strains_percent": [5.3, -5.2], "area_angstrom2": 91.1, "formula": "Ga16Ge111Mg45", "electron_barrier_eV": 0.58, "hole_barrier_eV": 0.07, "interface_energy_J_per_m2": 0.49, "k_mesh": [6, 2, 1], "largest_force_eV_per_angstrom": 0.047, "relaxation_settled": true, "thickest_mixed_layer_angstrom": 2.2, "contact_atoms": 61, "contact_atoms_over_3.6_angstrom_from_the_semiconductors": 37, "structure_from_the_learned_potential": {"lattice_angstrom": [[0.0, 5.676, 0.0], [-16.053, 0.0, 0.0], [7.455, -2.339, 41.797]], "species": ["Mg", "Mg", "Mg", "Mg", "Mg", "Mg", "Ga", "Ga", "Mg", "Mg", "Mg", "Mg", "Ga", "Ga", "Mg", "Ge", "Mg", "Mg", "Mg", "Mg", "Ge", "Ge", "Ge", "Ge", "Ge", "Mg", "Ge", "Ge", "Ge", "Ge", "Ge", "Ge", "Ge", "Ge", "Ge", "Ge", "Ge", "Ge", "Ge", "Ge", "Ge", "Ge", "Ge", "Ge", "Ge", "Ge", "Ge", "Ge", "Ge", "Ge", "Ge", "Ge", "Ge", "Ge", "Ge", "Ge", "Ge", "Ge", "Ge", "Ge", "Ge", "Ge", "Ge", "Ge", "Ge", "Ge", "Ge", "Ge", "Ge", "Ge", "Ge", "Ge", "Ge", "Ge", "Ge", "Ge", "Ge", "Ge", "Ge", "Ge", "Ge", "Ge", "Ge", "Ge", "Ge", "Ge", "Ge", "Ge", "Ge", "Ge", "Ge", "Ge", "Ge", "Ge", "Ge", "Ge", "Ge", "Ge", "Ge", "Ge", "Ge", "Ge", "Ge", "Ge", "Ge", "Ge", "Ge", "Ge", "Ge", "Ge", "Ge", "Ge", "Ge", "Ge", "Ge", "Ge", "Ge", "Ge", "Ge", "Ge", "Ge", "Ge", "Ge", "Ge", "Ge", "Ge", "Ge", "Ge", "Ge", "Ge", "Ge", "Mg", "Mg", "Mg", "Mg", "Mg", "Mg", "Ga", "Mg", "Mg", "Mg", "Ga", "Ga", "Ga", "Mg", "Mg", "Mg", "Mg", "Mg", "Mg", "Ga", "Ga", "Mg", "Mg", "Mg", "Mg", "Ga", "Ga", "Mg", "Mg", "Mg", "Mg", "Mg", "Mg", "Ga", "Ga", "Mg", "Mg", "Mg", "Mg", "Ga", "Ga"], "cartesian_positions_angstrom": [[-15.683, 3.315, -16.982], [-7.877, 0.466, -16.941], [-7.828, 3.264, -16.834], [-15.797, 0.454, -16.766], [-12.971, 1.879, -16.497], [-4.959, 4.617, -16.195], [-2.128, 4.708, -16.371], [-10.214, 1.833, -15.954], [-2.616, 1.886, -15.765], [-10.447, 4.637, -15.253], [-5.516, 1.618, -14.67], [-13.859, 4.765, -14.494], [-7.403, 4.834, -14.578], [-14.798, 1.878, -14.415], [-0.803, 3.936, -14.276], [-3.206, 5.545, -14.075], [-8.413, 1.719, -13.858], [-11.843, 1.406, -13.664], [-0.967, 1.086, -12.838], [-5.41, 5.273, -12.469], [-11.986, 4.472, -12.3], [-5.961, 2.595, -12.197], [-8.025, 4.158, -12.184], [-14.037, 2.895, -12.135], [-10.132, 2.781, -12.066], [-2.999, 3.567, -11.927], [-0.044, 4.237, -11.871], [-2.119, 1.53, -10.196], [-12.031, 5.678, -10.094], [-8.023, 5.65, -10.1], [-3.926, 5.514, -10.118], [-14.012, 1.47, -10.062], [-5.946, 1.332, -10.056], [-10.033, 1.447, -10.006], [-0.043, 0.122, -9.998], [-2.02, 2.817, -8.064], [-6.006, 2.809, -8.05], [-12.036, 4.273, -8.052], [-8.016, 4.25, -8.054], [-14.048, 2.866, -8.033], [-10.031, 2.847, -8.002], [-4.011, 4.252, -8.023], [-0.026, 4.283, -8.032], [-14.047, 1.419, -6.02], [-10.033, 1.419, -6.02], [-6.02, 1.419, -6.02], [-2.007, 1.419, -6.02], [-12.04, 0.0, -6.02], [-8.027, 0.0, -6.02], [-4.013, 0.0, -6.02], [0.0, 0.0, -6.02], [-12.04, 4.257, -4.013], [-8.027, 4.257, -4.013], [-4.013, 4.257, -4.013], [0.0, 4.257, -4.013], [-10.033, 2.838, -4.013], [-6.02, 2.838, -4.013], [-2.007, 2.838, -4.013], [-14.047, 2.838, -4.013], [-10.033, 1.419, -2.007], [-6.02, 1.419, -2.007], [-2.007, 1.419, -2.007], [-14.047, 1.419, -2.007], [-8.027, 0.0, -2.007], [-4.013, 0.0, -2.007], [0.0, 0.0, -2.007], [-12.04, 0.0, -2.007], [-8.027, 4.257, -0.0], [-4.013, 4.257, -0.0], [0.0, 4.257, -0.0], [-12.04, 4.257, -0.0], [-6.02, 2.838, 0.0], [-2.007, 2.838, 0.0], [-14.047, 2.838, 0.0], [-10.033, 2.838, 0.0], [-6.02, 1.419, 2.007], [-2.007, 1.419, 2.007], [-14.047, 1.419, 2.007], [-10.033, 1.419, 2.007], [-4.013, 0.0, 2.007], [0.0, 0.0, 2.007], [-12.04, 0.0, 2.007], [-8.027, 0.0, 2.007], [-4.013, 4.257, 4.013], [0.0, 4.257, 4.013], [-12.04, 4.257, 4.013], [-8.027, 4.257, 4.013], [-2.007, 2.838, 4.013], [-14.047, 2.838, 4.013], [-10.033, 2.838, 4.013], [-6.02, 2.838, 4.013], [-2.007, 1.419, 6.02], [-14.047, 1.419, 6.02], [-10.033, 1.419, 6.02], [-6.02, 1.419, 6.02], [0.0, 0.0, 6.02], [-12.04, 0.0, 6.02], [-8.027, 0.0, 6.02], [-4.013, 0.0, 6.02], [-8.031, 4.247, 8.014], [-4.0, 4.248, 8.017], [-6.016, 2.843, 8.022], [-12.064, 4.264, 8.038], [-10.052, 2.842, 8.022], [-1.985, 2.831, 8.039], [0.011, 4.273, 8.062], [-14.059, 2.82, 8.062], [-8.021, 5.681, 9.999], [-4.013, 5.681, 10.005], [-6.021, 1.422, 10.024], [-10.04, 1.409, 10.015], [-12.068, 5.681, 10.053], [-1.99, 1.403, 10.047], [0.009, 5.646, 10.126], [-14.068, 1.45, 10.13], [-4.027, 4.223, 11.978], [-10.007, 2.856, 11.995], [-12.042, 4.237, 12.048], [-8.003, 4.297, 12.022], [-6.033, 2.8, 12.066], [-2.018, 2.803, 12.066], [-0.037, 4.26, 12.201], [-14.073, 2.817, 12.215], [-4.039, 5.527, 14.056], [-11.931, 5.591, 14.083], [-9.953, 1.548, 14.072], [-8.02, 5.631, 14.132], [-2.112, 1.526, 14.182], [-6.026, 1.484, 14.215], [-14.041, 1.306, 14.234], [-0.106, 5.561, 14.35], [-6.103, 3.967, 15.572], [-9.532, 3.892, 15.613], [-2.574, 3.93, 15.798], [-12.487, 4.365, 16.381], [-11.411, 1.478, 16.346], [-4.249, 1.179, 16.38], [-14.149, 2.169, 16.61], [-0.822, 1.499, 16.626], [-7.801, 1.012, 17.033], [-15.634, 4.444, 16.959], [-7.797, 3.8, 17.742], [-10.288, 5.254, 18.059], [-2.783, 2.481, 18.254], [-5.165, 3.857, 18.697], [-13.307, 0.69, 18.779], [-2.275, 5.278, 18.834], [-10.116, 2.441, 18.94], [-5.259, 0.988, 19.169], [-13.494, 3.517, 19.072], [-15.627, 5.111, 19.739], [-7.413, 2.444, 19.911], [-0.346, 2.287, 19.762], [-8.181, 5.349, 20.004], [-11.193, 5.11, 20.675], [-3.26, 2.432, 20.918], [-12.116, 2.24, 21.01], [-4.099, 5.209, 21.187], [-1.306, 5.169, 21.843], [-9.27, 2.353, 21.954], [-14.475, 0.85, 21.928], [-6.424, 3.858, 22.248], [-14.57, 3.676, 22.102], [-6.305, 1.016, 22.191], [-9.089, 5.182, 22.662], [-1.002, 2.308, 22.598], [-3.433, 3.771, 23.575], [-11.649, 0.898, 23.35], [-3.376, 0.956, 23.59], [-11.674, 3.756, 23.329], [-5.7, 2.38, 24.572], [-13.898, 5.187, 24.414]]}, "structure_relaxed_in_r2scan": {"lattice_angstrom": [[0.0, 5.676, 0.0], [-16.053, 0.0, 0.0], [7.417, -2.311, 41.765]], "species": ["Mg", "Mg", "Mg", "Mg", "Mg", "Mg", "Ga", "Ga", "Mg", "Mg", "Mg", "Mg", "Ga", "Ga", "Mg", "Ge", "Mg", "Mg", "Mg", "Mg", "Ge", "Ge", "Ge", "Ge", "Ge", "Mg", "Ge", "Ge", "Ge", "Ge", "Ge", "Ge", "Ge", "Ge", "Ge", "Ge", "Ge", "Ge", "Ge", "Ge", "Ge", "Ge", "Ge", "Ge", "Ge", "Ge", "Ge", "Ge", "Ge", "Ge", "Ge", "Ge", "Ge", "Ge", "Ge", "Ge", "Ge", "Ge", "Ge", "Ge", "Ge", "Ge", "Ge", "Ge", "Ge", "Ge", "Ge", "Ge", "Ge", "Ge", "Ge", "Ge", "Ge", "Ge", "Ge", "Ge", "Ge", "Ge", "Ge", "Ge", "Ge", "Ge", "Ge", "Ge", "Ge", "Ge", "Ge", "Ge", "Ge", "Ge", "Ge", "Ge", "Ge", "Ge", "Ge", "Ge", "Ge", "Ge", "Ge", "Ge", "Ge", "Ge", "Ge", "Ge", "Ge", "Ge", "Ge", "Ge", "Ge", "Ge", "Ge", "Ge", "Ge", "Ge", "Ge", "Ge", "Ge", "Ge", "Ge", "Ge", "Ge", "Ge", "Ge", "Ge", "Ge", "Ge", "Ge", "Ge", "Ge", "Ge", "Ge", "Mg", "Mg", "Mg", "Mg", "Mg", "Mg", "Ga", "Mg", "Mg", "Mg", "Ga", "Ga", "Ga", "Mg", "Mg", "Mg", "Mg", "Mg", "Mg", "Ga", "Ga", "Mg", "Mg", "Mg", "Mg", "Ga", "Ga", "Mg", "Mg", "Mg", "Mg", "Mg", "Mg", "Ga", "Ga", "Mg", "Mg", "Mg", "Mg", "Ga", "Ga"], "cartesian_positions_angstrom": [[-15.644, 3.316, -16.91], [-7.86, 0.462, -16.941], [-7.846, 3.263, -16.792], [-15.797, 0.438, -16.703], [-12.927, 1.817, -16.454], [-4.956, 4.618, -16.165], [-2.121, 4.671, -16.337], [-10.203, 1.795, -15.944], [-2.604, 1.886, -15.765], [-10.493, 4.587, -15.288], [-5.521, 1.576, -14.66], [-13.874, 4.769, -14.476], [-7.44, 4.894, -14.537], [-14.714, 1.865, -14.363], [-0.822, 3.889, -14.244], [-3.214, 5.568, -14.076], [-8.407, 1.766, -13.836], [-11.811, 1.388, -13.638], [-0.969, 1.103, -12.835], [-5.395, 5.288, -12.438], [-12.008, 4.425, -12.27], [-5.927, 2.62, -12.184], [-8.01, 4.135, -12.158], [-14.09, 2.907, -12.091], [-10.124, 2.782, -12.031], [-3.012, 3.578, -11.886], [-0.062, 4.281, -11.865], [-2.127, 1.567, -10.169], [-12.037, 5.663, -10.081], [-8.009, 5.646, -10.098], [-3.919, 5.531, -10.097], [-14.022, 1.454, -10.056], [-5.945, 1.348, -10.045], [-10.035, 1.424, -9.999], [-0.072, 0.147, -9.981], [-2.022, 2.833, -8.051], [-6.005, 2.814, -8.04], [-12.033, 4.257, -8.044], [-8.018, 4.24, -8.056], [-14.054, 2.871, -8.038], [-10.029, 2.835, -8.002], [-4.016, 4.258, -8.017], [-0.03, 4.284, -8.028], [-14.047, 1.419, -6.02], [-10.033, 1.419, -6.02], [-6.02, 1.419, -6.02], [-2.007, 1.419, -6.02], [-12.04, 0.0, -6.02], [-8.027, 0.0, -6.02], [-4.013, 0.0, -6.02], [0.0, 0.0, -6.02], [-12.04, 4.257, -4.013], [-8.027, 4.257, -4.013], [-4.013, 4.257, -4.013], [0.0, 4.257, -4.013], [-10.033, 2.838, -4.013], [-6.02, 2.838, -4.013], [-2.007, 2.838, -4.013], [-14.047, 2.838, -4.013], [-10.033, 1.419, -2.007], [-6.02, 1.419, -2.007], [-2.007, 1.419, -2.007], [-14.047, 1.419, -2.007], [-8.027, 0.0, -2.007], [-4.013, 0.0, -2.007], [0.0, 0.0, -2.007], [-12.04, 0.0, -2.007], [-8.027, 4.257, 0.0], [-4.013, 4.257, 0.0], [0.0, 4.257, 0.0], [-12.04, 4.257, 0.0], [-6.02, 2.838, 0.0], [-2.007, 2.838, 0.0], [-14.047, 2.838, 0.0], [-10.033, 2.838, 0.0], [-6.02, 1.419, 2.007], [-2.007, 1.419, 2.007], [-14.047, 1.419, 2.007], [-10.033, 1.419, 2.007], [-4.013, 0.0, 2.007], [0.0, 0.0, 2.007], [-12.04, 0.0, 2.007], [-8.027, 0.0, 2.007], [-4.013, 4.257, 4.013], [0.0, 4.257, 4.013], [-12.04, 4.257, 4.013], [-8.027, 4.257, 4.013], [-2.007, 2.838, 4.013], [-14.047, 2.838, 4.013], [-10.033, 2.838, 4.013], [-6.02, 2.838, 4.013], [-2.007, 1.419, 6.02], [-14.047, 1.419, 6.02], [-10.033, 1.419, 6.02], [-6.02, 1.419, 6.02], [0.0, 0.0, 6.02], [-12.04, 0.0, 6.02], [-8.027, 0.0, 6.02], [-4.013, 0.0, 6.02], [-8.03, 4.244, 8.011], [-4.005, 4.251, 8.02], [-6.015, 2.846, 8.019], [-12.057, 4.263, 8.034], [-10.048, 2.84, 8.023], [-1.992, 2.838, 8.029], [0.011, 4.265, 8.056], [-14.053, 2.824, 8.057], [-8.017, 5.679, 9.992], [-4.013, 5.685, 10.01], [-6.022, 1.416, 10.012], [-10.031, 1.405, 10.015], [-12.06, 5.683, 10.045], [-1.991, 1.402, 10.022], [0.01, 5.662, 10.102], [-14.061, 1.446, 10.115], [-4.008, 4.222, 11.981], [-10.0, 2.859, 11.99], [-12.028, 4.244, 12.033], [-7.998, 4.3, 12.012], [-6.023, 2.812, 12.04], [-2.001, 2.806, 12.025], [-0.034, 4.27, 12.164], [-14.064, 2.833, 12.185], [-3.992, 5.556, 14.048], [-11.938, 5.608, 14.061], [-9.96, 1.546, 14.057], [-8.007, 5.648, 14.104], [-2.08, 1.558, 14.136], [-5.991, 1.483, 14.175], [-14.014, 1.342, 14.193], [-0.07, 5.599, 14.3], [-6.141, 3.963, 15.569], [-9.477, 3.868, 15.617], [-2.609, 3.876, 15.772], [-12.439, 4.36, 16.372], [-11.371, 1.458, 16.349], [-4.293, 1.119, 16.412], [-14.089, 2.192, 16.568], [-0.758, 1.519, 16.604], [-7.835, 1.0, 17.111], [-15.606, 4.428, 16.95], [-7.804, 3.801, 17.754], [-10.246, 5.254, 18.075], [-2.755, 2.466, 18.233], [-5.156, 3.845, 18.685], [-13.327, 0.694, 18.76], [-2.29, 5.288, 18.871], [-10.127, 2.437, 18.972], [-5.3, 0.968, 19.202], [-13.497, 3.54, 19.072], [-15.65, 5.125, 19.704], [-7.434, 2.411, 19.896], [-0.379, 2.309, 19.801], [-8.188, 5.342, 20.019], [-11.18, 5.106, 20.657], [-3.264, 2.421, 20.894], [-12.119, 2.249, 20.985], [-4.119, 5.192, 21.147], [-1.334, 5.168, 21.814], [-9.287, 2.357, 21.927], [-14.491, 0.864, 21.9], [-6.429, 3.835, 22.227], [-14.623, 3.682, 22.102], [-6.324, 0.994, 22.204], [-9.091, 5.22, 22.724], [-1.059, 2.306, 22.617], [-3.454, 3.748, 23.551], [-11.666, 0.907, 23.336], [-3.417, 0.932, 23.553], [-11.686, 3.766, 23.329], [-5.686, 2.341, 24.589], [-13.926, 5.224, 24.39]]}}], "notes_on_the_results": {"notes": ["at hole barriers under 0.02 eV the Fermi level is inside r²SCAN's own valence band, whose holes may hold the barrier up", "in 1 of its 2 cells the two crystals have mixed, so the interface isn't abrupt: the barrier there is that of the mixed layer found, and not of the contact's own crystal and face, and the interface energy includes the heat of that reaction, as far as this thin cell and short search let it go"]}, "run_times": ["structure search with the learned potential PET-MAD, 2 runs (154 to 155 atoms): 979 to 1,026 s each on 16 vCPUs (AMD EPYC).", "r²SCAN relaxation in our DFT code (154 atoms): 168 s on 16 vCPUs (AMD EPYC).", "r²SCAN single point in our DFT code (154 atoms): 1,613 s on 16 vCPUs (Intel Xeon).", "structure search with the learned potential PET-MAD (172 atoms): 1,406 s on 16 vCPUs (AMD EPYC).", "r²SCAN relaxation of a contact's cell in our DFT code (172 atoms): 98 s on 32 vCPUs (Intel Xeon).", "r²SCAN single point of a contact's cell in our DFT code (172 atoms): 401 s on 32 vCPUs (Intel Xeon).", "r²SCAN single point of the bulk semiconductor in our DFT code (2 atoms): 5 s on 16 vCPUs (Intel Xeon).", "r²SCAN single points of the bulk references in our DFT code (2 atoms): 3 s on 16 vCPUs (AMD EPYC).", "r²SCAN single points of the bulk references in our DFT code, 3 runs (2 to 14 atoms): 6 to 67 s each on 8 vCPUs (AMD EPYC, Intel Xeon)."]}